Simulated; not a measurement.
{"defect": "Al in place of Ga", "place": "0.8 Å into the GaN from interface 1, the Ga face, (0001), of GaN under Al₂O₃", "stack": "Al₂O₃ on GaN(0001)", "series": ["Al on the Ga site of GaN in a stack of Al₂O₃ on GaN(0001), by its depth at interface 1, the Ga face, (0001), of GaN under Al₂O₃"], "model": "The clean cell has 285 atoms and is 11.5 × 11.5 Å in the plane. It repeats 13 Å of GaN and 11 Å of amorphous Al₂O₃, with no vacuum. The cell is a periodic stack of 13 Å of GaN(0001), at its own r²SCAN lattice in the plane, and 11 Å of amorphous Al₂O₃, of about 3.2 g/cm³. The channel's two faces have 14 Ga–O, 12 N–Al, 3 N–H and 1 Ga–H bonds. The film has just enough oxygen to close every shell. The learned potentials NEP89 and PET-MAD melted the film and cooled it over about 110 ps, with restraints that kept the faces' chosen bonds, the layers and a small dipole, and hindered its crystallising. It was chosen from several such quenches for a clean gap and a weak field in the channel, in r²SCAN. r²SCAN made and undid 24 defects in it, to let it settle, and relaxed its atoms and its period. A real interface has many local structures, and this is only one model. The disorder of so small a cell leaves a built-in field of about 0.9 V/nm in the film, in HSE06, which shifts its levels with depth. The Al₂O₃ has partly ordered, following the crystal, with its O in five planes, so it is no true glass, though its band edges are taken as the glass's.", "method": "Plane-wave PAW DFT in our DFT code, with waves that fade out about a cutoff of 510 eV and end at 561, the one k-point (¼, ¼, ¼) and 0.01 eV of Gaussian smearing. The meta-GGA r²SCAN and the screened hybrid HSE06 each relaxed all the atoms, at a fixed lattice. The learned potential PET-MAD, which knows no charge, relaxed 54 starts near this site and proposed 12 forms. Rough neutral single points, and then the relaxed states' orbitals, suggested which charges could be stable with the Fermi level between about -0.4 and 4.8 eV on HSE06's scale below. No charge past ±4 was tried, nor past ±2 in a cell that differs from the clean one only by an O atom or an added H. r²SCAN relaxed the likeliest forms, and some that were built by rule, with the charge +2, +1, 0 or −1. In each charge that it held, it also relaxed any new form among the lowest two that another learned potential found from those forms and 32 or more distortions. That search had two rounds, whose starts and forms are counted together, repeats included. The second had more and other distortions, and handed up to twice as many forms to r²SCAN. HSE06 relaxed the lowest of them and further starts, with the charge 0 or −1. Each charge's lowest state was then solved again, in every functional, with a free spin and a search for lower electronic states. A charge counts only if it stays at the defect. Its periodic images are removed by this study's own solution of Komsa and Pasquarello's model, with a Gaussian charge and a fitted dipole between layers of calculated permittivity, lined up at the far atoms. As a check, HSE06 relaxed each state again in a cell of twice the area, without that search. A layer's band edges are calculated apart, in the same functional on a k-mesh, and lined up by the potential at its inner atoms. They are the bulk material's, and lack a thin layer's confinement, though a monolayer's are those of the lone sheet. A crystal's have r²SCAN's shift from spin–orbit coupling, which nothing else has, and a glass's lie in the tails of its bands. No energy has vibrations or temperature.", "known_errors": "Against 10 measured levels of dangling bonds at Si and SiC under SiO₂, HSE06 was 0.58 eV off on average (28% of the gap). That failed our check, as it did no better between like cases than predicting no change. On Si its +1/0 levels were on average 0.31 eV too low (28%), and its 0/−1 levels 0.13 eV too high (12%). On SiC those of a C adatom over a second-layer C, which may not be the measured centre, were 2.01 eV too high (62%). On the hollow site, which was tried afterwards, its +1/0 level was 0.43 eV too low (13%), and its 0/−1 level 0.92 eV too high (28%). Against 46 measured levels of main-group defects in bulk crystals, placed in the middle of such stacks' channels, HSE06 gave a value for 43, and was 0.13 eV off on average (7% of the gap). That missed our marks, but beat predicting no change between like cases. Against 24 measured levels of transition metals placed likewise, HSE06 was 0.18 eV off on average (13% of the gap). That passed our check. Against 9 measured levels in insulators, which are less surely assigned, HSE06 gave a value for 7, and was 0.54 eV off on average (8% of the insulator's calculated gap), mostly too low. That missed our marks, but beat predicting no change between like cases. Against 36 measured valence offsets at insulators, HSE06 was 0.73 eV off on average (36% of their size), mostly too low. That missed our marks, but beat predicting no change between like cases. HSE06's isotropic hyperfine couplings were a median of 22% from 9 measured ones. That missed our marks, but beat predicting no change between like cases. This stack's HSE06 barrier for holes from GaN into amorphous Al₂O₃, at its (0001) face, is 0.65 eV (60%) under the median of 5 laboratories' measurements, which span 1.4 eV. This stack's HSE06 barrier for holes from GaN into amorphous Al₂O₃, at its (000-1) face, is 0.56 eV (28%) under one laboratory's measurement. This stack's HSE06 barrier for electrons from GaN into amorphous Al₂O₃, at its (0001) face, is 0.40 eV (18%) under one laboratory's measurement. A 4×4 k-mesh moved r²SCAN's formation energies of seven defects by up to 0.03 eV (about 1%) in a stack on Si that is 12 Å wide, and a Si vacancy's by 0.18 eV (about 5%) in one of 11 Å. The search for forms had one round unless the method says two, and it can miss a lower one, above all in a glass. After one round, a harder search put some charge over 0.1 eV lower in r²SCAN in 18 of 70 random defects, by 0.55 eV on average (19% of those formation energies) and up to 1.3. After two, a third round did so in 8 of 50 others, by 0.47 eV on average (23% of those formation energies) and up to 1.0. A state with fewer than two unpaired electrons had our DFT code's light search for lower electronic states, and its standard one lowered none of 180 such states. In 139 defects, VASP's r²SCAN levels on the same structures differed by 0.02 eV on average (0.8% of the first layer's HSE06 gap).", "notes": ["None of the other charges that were tried gave HSE06 a deep level in that range. This cell can't show a shallow level."], "conventions": "Edges, levels and orbitals count from each functional's own valence edge of GaN, where that layer comes nearest to the defect. A formation energy has the Fermi level there, and exchanges atoms with fcc Al and α-Ga. A solid element has its r²SCAN structure, a dense k-mesh, and no spin unless it's Cr, Mn, Fe, Co or Ni. A hybrid's energy for a metal is a doubtful zero, as the program often warned there of an unstable state, and its search lowered Co and Ni by 0.1 to 0.3 eV an atom. Atoms keep their numbers in the clean stack. The near atoms' places count from the defect's centre, with z across the layers. Each is at its periodic image nearest that, so a bond may cross the cell's edge. An IAO charge is an atom's charge in our DFT code's intrinsic atomic orbitals.", "the_site_in_the_clean_stack_in_HSE06": {"atoms": [{"atom": "Ga139", "bonds_angstrom": ["N 1.945", "N 1.949", "O 1.952", "N 1.961"], "bond_angles_degrees": [105.0, 105.5, 106.1, 108.2, 110.0, 121.8], "iao_charge": 0.94}]}, "band_edges_eV": {"HSE06": {"GaN": {"valence": 0.0, "conduction": 3.21}, "amorphous Al₂O₃": {"valence": -0.42, "conduction": 5.02}}, "HISS": {"GaN": {"valence": 0.0, "conduction": 4.06}, "amorphous Al₂O₃": {"valence": -0.66, "conduction": 5.85}}, "TASK": {"GaN": {"valence": 0.0, "conduction": 3.11}, "amorphous Al₂O₃": {"valence": -0.26, "conduction": 5.85}}, "r²SCAN": {"GaN": {"valence": 0.0, "conduction": 2.36}, "amorphous Al₂O₃": {"valence": -0.15, "conduction": 4.23}}, "G₀W₀ from HSE06, in the bulk crystal, on HSE06's scale, with no like correction to the defect's levels": {"known_error": "G₀W₀'s edges aren't shown to be better than the hybrids'. It has no vertex terms or vibrations, its gap of Si is 1.41 eV, or 26% over the 1.12 measured at room temperature, and a start from r²SCAN made seven crystals' gaps 6 to 15% narrower.", "GaN": {"valence": -0.8, "conduction": 3.11}}}, "lowest held charges as the Fermi level rises through the gap of GaN": {"HSE06": ["0"], "HISS": ["0"], "TASK": ["0"], "r²SCAN": ["0"]}, "charge_states": [{"charge": "0", "formation_energy_eV": {"HSE06": -1.97, "HISS": -2.07, "r²SCAN": -2.04}, "in_HSE06": {"net_spin_moment_mu_B": 0, "atoms": [{"atom": "Al286", "bonds_angstrom": {"O154": 1.849, "N124": 1.901, "N134": 1.906, "N125": 1.926}, "bond_angles_degrees": [105.2, 105.8, 106.1, 107.2, 109.7, 122.5], "iao_charge": 1.16}], "new_bonds_angstrom": {"N124–Al286": 1.9, "N125–Al286": 1.93, "N134–Al286": 1.91, "O154–Al286": 1.85}, "largest_move_of_a_host_atom_angstrom": {"within 5 Å": 0.08, "beyond": 0.04}, "included_correction_for_periodic_images_eV": 0.0, "near_atoms_angstrom": {"Al286": [0.0, 0.0, 0.0], "O154": [-0.09, -0.37, 1.81], "N124": [1.33, -1.17, -0.7], "N134": [-1.7, -0.46, -0.72], "N125": [0.45, 1.75, -0.68], "Ga138": [0.88, -3.0, -0.27], "O151": [-0.59, 2.49, 1.82], "Ga136": [-0.84, 3.03, 0.02], "Ga149": [-2.28, -2.19, -0.01], "Ga150": [-3.03, 0.88, -0.19], "Ga142": [3.14, -0.63, -0.19], "Ga109": [1.33, -1.16, -2.69], "Al275": [-1.25, 0.99, 2.79], "Ga119": [-1.74, -0.43, -2.68], "Ga143": [2.19, 2.38, -0.07], "Al276": [0.5, -1.83, 2.64], "Ga110": [0.45, 1.85, -2.64]}}, "change of HSE06's formation energy in a cell of twice the area, eV": 0.0}], "to_add_to_HSE06's_formation_energies_eV": {"with Ga from GaN that is in equilibrium with the element N": -1.12}, "charges_tried_and_not_held": {"HSE06": {"−1": "an electron lay in the stack's own empty states, wholly or in part"}, "r²SCAN": {"+2": "a hole lay in the stack's own filled states, wholly or in part", "+1": "a hole lay in the stack's own filled states, wholly or in part", "−1": "an electron lay in the stack's own empty states, wholly or in part"}}, "agreement_of_the_functionals": {"formation_energies_of_one_sign": "1 of 1"}, "run_times": ["r²SCAN relaxation in our DFT code, 8 runs (285 atoms): 92 to 555 s each on 16 vCPUs (AMD EPYC, AMD EPYC 9755, Intel Xeon).", "search of the defect's forms with the learned potential PET-MAD, 2 runs (285 atoms): 199 to 469 s each on 16 vCPUs (AMD EPYC).", "r²SCAN single point with a search for lower states in our DFT code, 2 runs (285 atoms): 141 to 593 s each on 16 vCPUs (AMD EPYC, Intel Xeon).", "r²SCAN rough single points on the proposed forms in our DFT code, 2 runs (285 atoms): 256 to 278 s each on 16 vCPUs (Intel Xeon).", "relaxations with a learned potential, and not DFT, 2 runs (285 atoms): 7 to 18 s each on one shared H100.", "HSE06 relaxation in our DFT code, 2 runs (285 atoms): 269 to 342 s each on 16 vCPUs (AMD EPYC).", "HSE06 single point with a search for lower states in our DFT code, 2 runs (285 atoms): 611 to 784 s each on 32 vCPUs (AMD EPYC).", "HSE06 relaxation in our DFT code (285 atoms): 1,669 s on 32 vCPUs (AMD EPYC 9755).", "HISS single point with a search for lower states in our DFT code, 2 runs (285 atoms): 607 to 994 s each on 32 vCPUs (AMD EPYC, Intel Xeon).", "TASK single point with a search for lower states in our DFT code, 2 runs (285 atoms): 132 to 223 s each on 16 vCPUs (AMD EPYC, Intel Xeon).", "HSE06 relaxation in our DFT code (570 atoms): 684 s on 60 vCPUs (Intel Xeon).", "HSE06 relaxation in our DFT code (570 atoms): 63 s on one H100."]}